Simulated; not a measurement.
{"material": "amorphous SiO₂/largely crystalline HfO₂ with an oxide layer of 50% Pm and 50% Zr, at 3.6×10¹⁴ cations/cm²", "family": "thinner and thicker dipole layers between amorphous silica and largely crystalline hafnia", "design": {"dopant": "Pm", "codopant": "Zr", "share": 50, "cations": 4}, "added_cations_1e14_per_cm2": {"Pm": 1.81, "Zr": 1.81}, "method": "Learned potentials made this structure. NEP89 quenched the two films, and PET-MAD relaxed them, and then, with every mass set to 25 u, melted the middle of the stack at 5000 K, held it at 3200 K for 4.5 ps, cooled it to 1400 K in 9 ps and then to 100 K, and relaxed it. r²SCAN in our DFT code at 500 eV (PAW, Γ point, dipole correction) then relaxed it for up to 12 steps, towards 0.12 eV/Å. Atoms tagged 0 stayed where the potentials put them, and those tagged 2 moved as one body. The undoped stacks' and crystalline oxides' values were calculated beforehand in our DFT code, with the same PAW files. A threshold shift is the vacuum step of a blank, which is the same stack with a layer of HfO₂, less this stack's. The learned potential is poor for open 4f shells, so it melted La in place of Pm, and only the DFT relaxation tells the two apart. There Pm is trivalent, with its 4f electrons held in the core, so their levels are left out of the gap. The blank's layer has as many cations as this one. What HSE06 adds to the blank is taken from a blank with eight. No cell was tested for whether bonds still join the silica to the hafnia.", "check_against_measurements": "At this dose the method failed its check. With La, Al and Y, mean shifts from the blank were 0.165 V off, where predicting no shift gives 0.166, though the three came out in the measured order. From the stack with no layer, which wasn't the check's zero, they were 0.05 V off. The measured values were interpolated or scaled from other doses, and the other elements and quantities are unchecked at this one. No measured shift was compared for Pm. No measured shift was compared for Zr.", "limits": "There is no silicon channel, gate metal or fixed charge, and the layer was put at the interface by hand. The potentials have no explicit long-range electrostatics. PET-MAD's energies favour large dipoles more than r²SCAN's do, so it probably exaggerates differences between layers. The slab's free faces can set its gap. The melt's height is fixed by an assumed volume for each oxide, which the added thickness mostly repeats.", "note": "This is one small glass. Its step scatters from glass to glass by 0.6 to 1.2 V, depending on the layer, so only the mean of many is a prediction. A state's shares are as our DFT code divides it among the atoms, and another division would give other shares.", "caution": "Some of these results are doubtful; see the notes after them.", "zero_of_the_shifts": "The blank only adds HfO₂ to HfO₂, which should shift nothing, yet its vacuum step lies 0.21 ± 0.05 V from that of the stack with no layer, for an unknown cause. So the zero of these shifts is unsure by about that much, and those from the blank were mostly more negative than the measured ones.", "threshold_shift_of_all_cells_V": {"mean": -0.258, "standard_error": 0.069, "cells": 127, "mean_from_the_stack_with_no_layer": -0.045}, "r2SCAN": {"vacuum_step_hafnia_less_silica_eV": -2.402, "slab_gap_eV": 3.268, "highest_filled_state_shares": {"O": 0.95, "Si": 0.04, "Hf": 0.0, "Pm": 0.01, "Zr": 0.0}, "lowest_empty_state_shares": {"O": 0.39, "Si": 0.0, "Hf": 0.61, "Pm": 0.0, "Zr": 0.0}, "threshold_shift_V": 0.955, "largest_force_left_eV_per_angstrom": 0.061, "dopants": {"Pm": {"effective_coordination_number": 5.93, "oxygen_bond_angstrom": 2.372, "share_of_its_oxygens_on_Si": 0.6, "share_of_its_oxygens_on_Hf": 0.5}, "Zr": {"effective_coordination_number": 5.11, "oxygen_bond_angstrom": 2.086, "share_of_its_oxygens_on_Si": 0.1, "share_of_its_oxygens_on_Hf": 0.8}}, "Si_O_Si_bridges": 45, "oxygens_on_one_Si": 6, "O_O_bonds": 0}, "structure_from_the_learned_potentials": {"cell_angstrom": [10.5, 10.5, 28.0], "elements": "O Si O O O O Si O O O Si O O Si O O Si Si Si O O Si O O O Si Si O Si O O O Si O O Si Si O O Si O Si O Si O O O O Si Si O O Si O O Si O O Si O O O O O O O Si O O O Si O O O Hf O O O O O Hf O O Hf O O Hf O O O Hf O O O Hf O O O Hf O Hf O O O O O O O O O O O Hf O O Hf Hf Hf O O Hf O O Hf Hf Hf Hf Hf Hf Hf O O O Hf Hf Hf O O O O O O Hf O O Pm Zr O Pm O O O O O Zr", "tags": "01001000101100110111010010110011010010011000100000010010000101110110111111221222111211221221211221211122211212222211212222212122211111112111121211111111111", "positions_angstrom": [[7.891, 5.193, 6.49], [9.118, 10.027, 13.283], [6.822, 0.282, 8.22], [1.609, 0.13, 8.171], [1.903, 1.815, 10.38], [0.536, 1.276, 6.049], [8.693, 3.921, 7.155], [8.406, 7.182, 8.192], [3.336, 8.927, 12.094], [0.491, 7.145, 8.084], [8.354, 3.729, 10.207], [7.952, 2.141, 9.933], [2.058, 3.404, 5.541], [9.74, 7.282, 9.13], [9.826, 6.33, 10.377], [7.038, 8.979, 10.174], [4.563, 2.6, 8.429], [2.06, 8.464, 11.16], [3.253, 4.943, 11.959], [7.034, 4.627, 10.63], [5.439, 8.671, 7.924], [10.332, 10.144, 10.42], [3.94, 5.146, 5.402], [1.858, 6.798, 5.811], [2.878, 5.245, 10.354], [4.308, 0.776, 6.1], [5.964, 5.743, 11.044], [1.412, 9.815, 10.609], [6.03, 9.64, 9.074], [7.02, 7.79, 6.018], [5.782, 9.516, 12.38], [3.898, 0.986, 12.027], [7.302, 1.797, 8.486], [9.706, 8.857, 9.686], [4.41, 7.724, 5.656], [0.564, 7.515, 6.488], [6.948, 8.559, 11.752], [9.622, 7.086, 5.86], [4.414, 2.258, 5.352], [3.239, 2.18, 11.156], [9.845, 0.028, 11.925], [1.221, 1.483, 8.973], [6.127, 2.892, 8.527], [3.434, 6.524, 6.138], [4.853, 5.176, 12.095], [3.928, 3.719, 7.474], [5.436, 10.142, 5.743], [4.317, 1.161, 7.692], [8.194, 6.815, 6.611], [3.628, 3.622, 5.886], [8.135, 2.38, 7.202], [1.02, 7.774, 12.166], [0.884, 2.815, 6.47], [3.536, 6.479, 7.748], [10.24, 0.992, 9.484], [1.424, 10.497, 6.549], [8.848, 4.271, 8.715], [2.868, 0.084, 5.812], [5.616, 8.594, 6.307], [9.397, 3.762, 11.405], [0.703, 9.109, 6.23], [6.712, 6.964, 11.816], [2.908, 3.348, 12.221], [4.775, 10.116, 10.022], [10.112, 3.799, 6.381], [4.194, 2.694, 9.98], [3.549, 6.415, 9.38], [1.507, 2.741, 7.986], [5.134, 6.371, 9.784], [8.197, 8.802, 12.734], [4.451, 10.019, 11.626], [2.744, 7.716, 9.9], [4.942, 8.745, 16.828], [4.909, 5.713, 16.965], [10.17, 0.642, 21.119], [8.422, 10.026, 20.832], [10.202, 1.322, 18.89], [6.67, 9.704, 22.644], [8.421, 7.302, 20.64], [8.417, 2.052, 20.632], [10.243, 5.122, 16.332], [10.467, 1.208, 15.663], [10.075, 9.351, 14.471], [4.919, 8.556, 22.221], [1.59, 6.329, 16.771], [8.173, 8.819, 16.715], [1.418, 8.558, 22.225], [1.418, 4.779, 20.834], [7.061, 3.622, 15.421], [4.919, 10.027, 20.829], [8.418, 3.303, 22.218], [2.833, 3.538, 15.611], [8.42, 4.777, 20.832], [10.461, 6.351, 14.734], [6.574, 9.918, 17.34], [3.17, 2.011, 22.588], [3.174, 7.262, 22.597], [10.134, 3.702, 14.871], [6.669, 5.891, 21.123], [1.375, 9.043, 16.666], [9.946, 9.862, 16.462], [2.016, 1.302, 17.056], [4.917, 4.779, 20.833], [6.666, 7.263, 22.592], [6.668, 2.011, 22.586], [3.416, 3.384, 18.486], [6.505, 3.288, 18.351], [4.915, 7.303, 20.637], [4.979, 0.811, 17.01], [4.917, 2.052, 20.632], [10.166, 2.01, 22.591], [1.418, 10.028, 20.832], [3.169, 0.642, 21.117], [1.416, 7.305, 20.642], [2.864, 0.178, 15.048], [1.517, 2.349, 18.616], [8.42, 8.555, 22.223], [2.993, 4.833, 17.136], [3.168, 9.704, 22.645], [1.416, 2.055, 20.635], [4.918, 3.303, 22.218], [10.171, 9.702, 22.648], [10.166, 7.26, 22.6], [1.325, 7.587, 18.433], [10.168, 5.893, 21.126], [3.234, 10.09, 17.07], [1.417, 3.306, 22.22], [6.671, 0.64, 21.117], [3.168, 5.894, 21.125], [4.876, 7.324, 18.446], [10.084, 8.759, 18.362], [3.211, 0.814, 19.036], [6.689, 0.793, 18.995], [8.34, 2.102, 18.506], [8.447, 7.438, 18.445], [4.903, 2.042, 18.577], [6.668, 4.452, 22.646], [6.703, 6.088, 18.901], [3.142, 6.107, 18.946], [10.179, 6.259, 18.934], [6.625, 8.579, 18.784], [10.168, 4.451, 22.648], [1.855, 1.844, 15.181], [3.167, 4.452, 22.648], [8.172, 0.896, 16.857], [10.372, 5.52, 12.373], [8.66, 2.36, 15.229], [8.45, 6.08, 16.848], [1.687, 7.729, 14.402], [8.893, 3.541, 17.262], [3.122, 8.6, 18.544], [8.365, 0.811, 13.949], [1.03, 3.977, 17.611], [2.354, 5.718, 13.025], [6.856, 4.777, 17.019]]}, "structure_after_r2SCAN": {"cell_angstrom": [10.5, 10.5, 28.0], "elements": "O Si O O O O Si O O O Si O O Si O O Si Si Si O O Si O O O Si Si O Si O O O Si O O Si Si O O Si O Si O Si O O O O Si Si O O Si O O Si O O Si O O O O O O O Si O O O Si O O O Hf O O O O O Hf O O Hf O O Hf O O O Hf O O O Hf O O O Hf O Hf O O O O O O O O O O O Hf O O Hf Hf Hf O O Hf O O Hf Hf Hf Hf Hf Hf Hf O O O Hf Hf Hf O O O O O O Hf O O Pm Zr O Pm O O O O O Zr", "tags": "01001000101100110111010010110011010010011000100000010010000101110110111111221222111211221221211221211122211212222211212222212122211111112111121211111111111", "positions_angstrom": [[7.891, 5.193, 6.49], [9.228, 10.044, 13.074], [6.822, 0.282, 8.22], [1.609, 0.13, 8.171], [1.848, 1.842, 10.406], [0.536, 1.276, 6.049], [8.693, 3.921, 7.155], [8.406, 7.182, 8.192], [3.326, 9.005, 12.009], [0.491, 7.145, 8.084], [8.442, 3.711, 10.225], [7.958, 2.144, 9.933], [2.058, 3.404, 5.541], [9.74, 7.282, 9.13], [9.742, 6.336, 10.376], [7.013, 8.957, 10.178], [4.563, 2.6, 8.429], [2.159, 8.509, 10.939], [3.372, 4.976, 11.972], [7.165, 4.642, 10.681], [5.439, 8.671, 7.924], [10.347, 10.144, 10.243], [3.94, 5.146, 5.402], [1.858, 6.798, 5.811], [2.911, 5.345, 10.406], [4.308, 0.776, 6.1], [6.056, 5.71, 11.043], [1.435, 9.84, 10.468], [6.03, 9.64, 9.074], [7.02, 7.79, 6.018], [5.797, 9.574, 12.405], [3.859, 1.078, 12.03], [7.302, 1.797, 8.486], [9.69, 8.87, 9.572], [4.41, 7.724, 5.656], [0.564, 7.515, 6.488], [6.942, 8.575, 11.761], [9.622, 7.086, 5.86], [4.414, 2.258, 5.352], [3.205, 2.241, 11.103], [9.85, 0.05, 11.699], [1.221, 1.483, 8.973], [6.127, 2.892, 8.527], [3.434, 6.524, 6.138], [4.973, 5.006, 12.047], [3.928, 3.719, 7.474], [5.436, 10.142, 5.743], [4.317, 1.161, 7.692], [8.194, 6.815, 6.611], [3.628, 3.622, 5.886], [8.135, 2.38, 7.202], [1.156, 7.67, 11.83], [0.884, 2.815, 6.47], [3.536, 6.479, 7.748], [10.217, 1.018, 9.366], [1.424, 10.497, 6.549], [8.848, 4.271, 8.715], [2.868, 0.084, 5.812], [5.616, 8.594, 6.307], [9.498, 3.708, 11.422], [0.703, 9.109, 6.23], [6.607, 7.001, 11.866], [2.846, 3.388, 12.204], [4.813, 10.209, 10.045], [10.112, 3.799, 6.381], [4.162, 2.762, 9.966], [3.656, 6.419, 9.352], [1.507, 2.741, 7.986], [5.225, 6.263, 9.748], [8.237, 8.81, 12.685], [4.48, 10.098, 11.642], [2.992, 7.828, 9.761], [5.437, 8.852, 16.096], [5.352, 5.833, 16.216], [10.651, 0.716, 20.334], [8.904, 10.099, 20.047], [10.677, 1.358, 18.011], [7.152, 9.777, 21.859], [8.902, 7.376, 19.855], [8.899, 2.126, 19.848], [10.628, 5.338, 15.78], [11.004, 1.467, 14.776], [10.402, 9.51, 14.108], [5.401, 8.63, 21.436], [2.084, 6.48, 16.013], [8.744, 9.07, 16.136], [1.9, 8.632, 21.44], [1.9, 4.853, 20.05], [7.484, 3.764, 14.702], [5.4, 10.1, 20.044], [8.9, 3.377, 21.434], [3.423, 3.482, 14.958], [8.901, 4.851, 20.048], [10.639, 6.625, 14.266], [7.045, 10.06, 16.573], [3.652, 2.085, 21.803], [3.655, 7.336, 21.812], [10.481, 4.043, 14.207], [7.151, 5.965, 20.338], [1.817, 9.176, 16.105], [10.468, 10.21, 16.041], [2.453, 1.346, 16.282], [5.398, 4.852, 20.048], [7.148, 7.337, 21.807], [7.15, 2.085, 21.801], [3.882, 3.488, 17.716], [6.955, 3.411, 17.598], [5.397, 7.377, 19.852], [5.452, 0.941, 16.238], [5.398, 2.126, 19.848], [10.647, 2.084, 21.806], [1.9, 10.101, 20.047], [3.65, 0.716, 20.332], [1.897, 7.379, 19.857], [3.318, 0.055, 14.407], [2.022, 2.444, 17.808], [8.902, 8.629, 21.438], [3.444, 4.924, 16.33], [3.649, 9.778, 21.86], [1.897, 2.128, 19.85], [5.399, 3.377, 21.433], [10.652, 9.776, 21.863], [10.648, 7.334, 21.816], [1.819, 7.697, 17.71], [10.65, 5.967, 20.341], [3.74, 10.169, 16.375], [1.899, 3.379, 21.436], [7.152, 0.714, 20.332], [3.649, 5.967, 20.34], [5.348, 7.42, 17.68], [10.573, 8.885, 17.808], [3.703, 0.911, 18.264], [7.158, 0.907, 18.226], [8.78, 2.293, 17.763], [8.893, 7.616, 17.709], [5.372, 2.167, 17.796], [7.15, 4.525, 21.861], [7.144, 6.196, 18.184], [3.605, 6.185, 18.186], [10.646, 6.32, 18.073], [7.073, 8.705, 18.029], [10.65, 4.524, 21.864], [2.455, 1.841, 14.344], [3.649, 4.525, 21.863], [8.69, 1.118, 16.174], [10.672, 5.508, 12.204], [9.107, 2.58, 14.489], [8.772, 6.286, 16.146], [1.887, 7.957, 13.984], [9.329, 3.753, 16.564], [3.634, 8.68, 17.843], [8.457, 0.835, 13.657], [1.519, 4.093, 16.867], [2.596, 5.822, 13.061], [7.268, 4.936, 16.266]]}, "notes_on_the_results": {"known_limit": "Where our DFT code holds a lanthanide's 4f shell in the core, it uses pslibrary's PAW files with an added f projector. That projector was set by agreement with VASP, so a repeat in VASP isn't wholly independent. "}, "run_times": ["melt and quench of 2 cells with the learned potential PET-MAD, 64 runs (155 atoms): 2,363 to 4,359 s each on 4 vCPUs (AMD EPYC, Intel Xeon).", "r²SCAN relaxation in our DFT code, 127 runs (155 atoms): 109 to 729 s each on 16 vCPUs (AMD EPYC, Intel Xeon).", "HSE06 single point in our DFT code, 4 runs (155 atoms): 402 to 594 s each on 16 vCPUs (AMD EPYC)."]}